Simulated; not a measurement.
{"formula": "Na2Be4(B2O5)(BO3)2", "space_group": "P1", "property": "a calculation that gave no result", "of": "the gap in a hybrid whose share of exact exchange follows the crystal's screening", "method": {"name": "a dielectric-dependent hybrid, starting from the crystal as relaxed in r²SCAN", "program": "The DFT code and perhaps 0.2.0", "in_general": "DD-r²SCANH is r²SCAN with a share 1/ε∞ of exact exchange at every range. Elements beyond Ni bring spin–orbit coupling, except beside some lanthanides. Zero-point motion, narrowing wide gaps by up to 1 eV, is omitted. Allowing for both, over 39 solids (Riemelmoser et al., 2026, Nat. Commun. 17, 8323) its mean error was 0.1 eV for gaps under 4.5 eV and 0.4 above. HSE06 rivals it only below 2 eV. The DFT code gives the permittivity and the levels, and our own scripts find the band edges among them."}, "notes": ["Its times may leave out other runs that it had begun."], "structure": {"cell": {"a": 8.833, "b": 12.73, "c": 15.227, "alpha": 90, "beta": 89.98, "gamma": 69.61}, "sites": [["Na", "1a", 0, 0, 0], ["Na", "1a", 0.0038, 0.5012, 0.6624], ["Na", "1a", 0.0246, 0.4315, 0.2057], ["Na", "1a", 0.0282, 0.9516, 0.5334], ["Na", "1a", 0.1128, 0.5442, 0.9013], ["Na", "1a", 0.1223, 0.9852, 0.7621], ["Na", "1a", 0.1273, 0.4668, 0.4373], ["Na", "1a", 0.1839, 0.9072, 0.2991], ["Na", "1a", 0.475, 0.0304, 0.7975], ["Na", "1a", 0.5234, 0.485, 0.9381], ["Na", "1a", 0.5262, 0.9624, 0.2608], ["Na", "1a", 0.5279, 0.4134, 0.4033], ["Na", "1a", 0.623, 0.0028, 0.0396], ["Na", "1a", 0.6254, 0.513, 0.7014], ["Na", "1a", 0.6471, 0.96, 0.5085], ["Na", "1a", 0.6575, 0.4373, 0.1597], ["Be", "1a", 0.0341, 0.7934, 0.8874], ["Be", "1a", 0.0352, 0.264, 0.0613], ["Be", "1a", 0.0439, 0.2723, 0.5518], ["Be", "1a", 0.0623, 0.7396, 0.3931], ["Be", "1a", 0.0979, 0.1872, 0.8896], ["Be", "1a", 0.1036, 0.6871, 0.0554], ["Be", "1a", 0.1071, 0.1499, 0.3971], ["Be", "1a", 0.1124, 0.6582, 0.5622], ["Be", "1a", 0.2892, 0.2979, 0.8066], ["Be", "1a", 0.3009, 0.7772, 0.6369], ["Be", "1a", 0.3088, 0.2537, 0.3092], ["Be", "1a", 0.3149, 0.7701, 0.1462], ["Be", "1a", 0.3312, 0.1813, 0.6459], ["Be", "1a", 0.3337, 0.7, 0.809], ["Be", "1a", 0.3338, 0.1772, 0.1374], ["Be", "1a", 0.3586, 0.6506, 0.3028], ["Be", "1a", 0.5326, 0.2803, 0.0627], ["Be", "1a", 0.5395, 0.7896, 0.8976], ["Be", "1a", 0.5453, 0.253, 0.5557], ["Be", "1a", 0.5504, 0.7547, 0.39], ["Be", "1a", 0.5905, 0.1911, 0.8955], ["Be", "1a", 0.6067, 0.6686, 0.0521], ["Be", "1a", 0.6109, 0.6771, 0.5612], ["Be", "1a", 0.6182, 0.1462, 0.388], ["Be", "1a", 0.7911, 0.2928, 0.8114], ["Be", "1a", 0.8071, 0.7627, 0.1475], ["Be", "1a", 0.8076, 0.7856, 0.6382], ["Be", "1a", 0.8154, 0.2526, 0.3065], ["Be", "1a", 0.8282, 0.6971, 0.8055], ["Be", "1a", 0.8342, 0.1656, 0.1389], ["Be", "1a", 0.8356, 0.189, 0.6475], ["Be", "1a", 0.8544, 0.6542, 0.3127], ["B", "1a", 0.0611, 0.2392, 0.7244], ["B", "1a", 0.072, 0.725, 0.7249], ["B", "1a", 0.0782, 0.1944, 0.2259], ["B", "1a", 0.0829, 0.708, 0.2247], ["B", "1a", 0.3025, 0.2464, 0.9748], ["B", "1a", 0.3053, 0.4828, 0.0923], ["B", "1a", 0.3118, 0.7465, 0.9765], ["B", "1a", 0.3158, 0.9854, 0.9392], ["B", "1a", 0.3174, 0.4588, 0.2605], ["B", "1a", 0.3219, 0.9711, 0.1088], ["B", "1a", 0.3299, 0.9783, 0.6079], ["B", "1a", 0.3308, 0.2029, 0.4747], ["B", "1a", 0.3339, 0.7057, 0.4753], ["B", "1a", 0.3405, 0.9572, 0.4389], ["B", "1a", 0.3455, 0.4883, 0.7642], ["B", "1a", 0.3493, 0.4576, 0.5933], ["B", "1a", 0.5644, 0.7467, 0.7248], ["B", "1a", 0.5659, 0.2298, 0.7267], ["B", "1a", 0.5738, 0.2062, 0.2244], ["B", "1a", 0.5897, 0.6927, 0.2235], ["B", "1a", 0.8002, -0.0072, 0.8502], ["B", "1a", 0.8081, 0.2376, 0.9759], ["B", "1a", 0.8166, 0.7393, 0.9756], ["B", "1a", 0.8166, 0.4719, 0.5176], ["B", "1a", 0.8185, 0.2191, 0.4749], ["B", "1a", 0.8197, 0.9869, 0.682], ["B", "1a", 0.8203, 0.4553, 0.3519], ["B", "1a", 0.8259, 0.7197, 0.4742], ["B", "1a", 0.8353, 0.9627, 0.1821], ["B", "1a", 0.8403, 0.4889, 0.8478], ["B", "1a", 0.8436, 0.4695, 0.0161], ["B", "1a", 0.8674, 0.9475, 0.3512], ["O", "1a", 0.0045, 0.7116, 0.1469], ["O", "1a", 0.011, 0.177, 0.303], ["O", "1a", 0.0153, 0.6901, 0.302], ["O", "1a", 0.1875, 0.0192, 0.4155], ["O", "1a", 0.2017, 0.5281, 0.5681], ["O", "1a", 0.207, 0.255, 0.7239], ["O", "1a", 0.2096, 0.5592, 0.0358], ["O", "1a", 0.213, 0.7469, 0.7237], ["O", "1a", 0.2126, 0.0584, 0.8824], ["O", "1a", 0.2166, 0.2213, 0.225], ["O", "1a", 0.2191, 0.2618, 0.8975], ["O", "1a", 0.228, 0.2389, 0.0522], ["O", "1a", 0.2293, 0.7243, 0.2273], ["O", "1a", 0.23, 0.7574, 0.898], ["O", "1a", 0.2309, 0.7557, 0.0544], ["O", "1a", 0.2435, 0.7237, 0.5511], ["O", "1a", 0.244, 0.2238, 0.5513], ["O", "1a", 0.2465, 0.4749, 0.1771], ["O", "1a", 0.248, 0.2093, 0.3972], ["O", "1a", 0.2501, 0.9089, 0.6314], ["O", "1a", 0.2616, 0.4275, 0.7994], ["O", "1a", 0.2597, 0.9751, 0.0235], ["O", "1a", 0.2617, 0.6945, 0.3977], ["O", "1a", 0.2875, 0.3836, 0.3155], ["O", "1a", 0.307, 0.8949, 0.1667], ["O", "1a", 0.3531, 0.0534, 0.6643], ["O", "1a", 0.3835, 0.5667, 0.8118], ["O", "1a", 0.3952, 0.0453, 0.1312], ["O", "1a", 0.3954, 0.9694, 0.5231], ["O", "1a", 0.405, 0.4671, 0.6783], ["O", "1a", 0.408, 0.5202, 0.2862], ["O", "1a", 0.4456, 0.8858, 0.3818], ["O", "1a", 0.446, 0.3808, 0.5376], ["O", "1a", 0.4556, 0.412, 0.0695], ["O", "1a", 0.4638, 0.2333, 0.9766], ["O", "1a", 0.4673, 0.9207, 0.9149], ["O", "1a", 0.4752, 0.7231, 0.9738], ["O", "1a", 0.4836, 0.7498, 0.8022], ["O", "1a", 0.4881, 0.2237, 0.8043], ["O", "1a", 0.4902, 0.7023, 0.4764], ["O", "1a", 0.4906, 0.2167, 0.1474], ["O", "1a", 0.4958, 0.1791, 0.4753], ["O", "1a", 0.4993, 0.21, 0.6498], ["O", "1a", 0.5, 0.7202, 0.6492], ["O", "1a", 0.5066, 0.1834, 0.2998], ["O", "1a", 0.511, 0.6908, 0.1463], ["O", "1a", 0.5145, 0.6911, 0.302], ["O", "1a", 0.6921, 0.5385, 0.0362], ["O", "1a", 0.6962, 0.0611, 0.9089], ["O", "1a", 0.7063, 0.2532, 0.7264], ["O", "1a", 0.7098, 0.763, 0.7237], ["O", "1a", 0.7215, 0.2191, 0.2247], ["O", "1a", 0.719, 0.2582, 0.9005], ["O", "1a", 0.7242, 0.0171, 0.3835], ["O", "1a", 0.7269, 0.5504, 0.5747], ["O", "1a", 0.7318, 0.2397, 0.0546], ["O", "1a", 0.7349, 0.7502, 0.5494], ["O", "1a", 0.7359, 0.2242, 0.3968], ["O", "1a", 0.7365, 0.7452, 0.8977], ["O", "1a", 0.74, 0.222, 0.5525], ["O", "1a", 0.7407, 0.734, 0.0529], ["O", "1a", 0.743, 0.6965, 0.2239], ["O", "1a", 0.7449, -0.005, 0.7641], ["O", "1a", 0.7471, 0.7245, 0.3962], ["O", "1a", 0.7488, 0.8952, 0.164], ["O", "1a", 0.7517, 0.4604, 0.4355], ["O", "1a", 0.7586, 0.423, 0.8192], ["O", "1a", 0.7984, 0.3814, 0.2931], ["O", "1a", 0.8108, 0.9083, 0.6243], ["O", "1a", 0.8478, 0.039, 0.1225], ["O", "1a", 0.8659, 0.5661, 0.7936], ["O", "1a", 0.8998, 0.0571, 0.6614], ["O", "1a", 0.9064, 0.4774, 0.9326], ["O", "1a", 0.9051, 0.523, 0.3309], ["O", "1a", 0.9106, 0.9553, 0.2635], ["O", "1a", 0.9318, 0.3926, 0.075], ["O", "1a", 0.9519, 0.9243, 0.8726], ["O", "1a", 0.9696, 0.404, 0.5377], ["O", "1a", 0.9725, 0.7395, 0.9744], ["O", "1a", 0.9726, 0.2123, 0.9746], ["O", "1a", 0.9776, 0.2083, 0.4747], ["O", "1a", 0.9795, 0.8718, 0.4022], ["O", "1a", 0.9842, 0.2376, 0.6468], ["O", "1a", 0.9893, 0.2248, 0.8015], ["O", "1a", 0.9919, 0.685, 0.4757], ["O", "1a", 0.9972, 0.724, 0.8036], ["O", "1a", 1.0019, 0.7033, 0.6499], ["O", "1a", 1.003, 0.1926, 0.1473]], "relaxed_in": "r²SCAN", "starting_structure": "a measured one from the Crystallography Open Database"}, "notes_on_the_results": {"notes": ["The run of DD-r²SCANH didn't finish."]}, "run_times": {"this_calculation": ["r²SCAN DFPT permittivity and Born charges with their ground state (168 atoms, 8 k-points, further k-points of its own for the field's response): 2.8 min on 16 vCPUs (AMD EPYC).", "r²SCAN-based global hybrid single point with band energies, unfinished (168 atoms, 4 k-points, bands at 1 k-point): 10 h on 32 vCPUs (Intel Xeon).", "Together these used 321 vCPU-hours."]}}